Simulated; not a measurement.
{"formula": "Y2RuInC", "space_group": "P4/mmm", "property": "orbital make-up of the electronic states", "method": {"name": "r²SCAN, with Löwdin's projections of the states", "program": "our DFT code", "known_error": "In our tests on 61 crystals, our DFT code and VASP agreed within 0.05 eV on a centre and 1 point on a share nine times in ten, but another choice of orbitals often changes a share by 10 to 60% of itself, and typically moves a centre by 0.1 eV, or by 0.3 for an early metal's d and 0.7 for a metal's p."}, "notes": ["Our DFT code projects the states on free atoms' orbitals, made orthogonal by Löwdin's method, and our own script averages over energy, so counts and shares are approximate.", "A shell's centre is the mean energy of the middle 80% of its filled states, over all its element's atoms, and its marks are the means around their 10% and 90% points. Its count includes its share of the bonds, so a formally empty shell has one too.", "Energies are from the Fermi level, and states are counted down to −12 eV, or −17 for Y 4d, In 5s, In 5p and C 2p. A shell may have gaps between its marks, so its centre is a mean and needn't be a level. Weight in a distant band can pull a mark far out, and the centre too.", "Densities of states are of both spins, and are converged to about 5%, except beside narrow peaks and in dips. Those at the Fermi level are averaged over about 0.1 eV, so beside a steep edge they take in its tail.", "The rest of the states lies in shells that aren't named, such as most elements' outer s, or in no orbital, as between the atoms. Most metals' empty p shells aren't projected on, so their neighbours' counts and shares take in part of that weight.", "The d shell of Y is wide enough to take in part of the neighbours' states, so its weight in the filled states and at the Fermi level can be too high.", "These states are calculated without spin–orbit coupling, which would split In 5p."], "structure": {"cell": {"a": 5.018, "c": 3.932}, "sites": [["Y", "2e", 0, 0.5, 0.5], ["Ru", "1a", 0, 0, 0], ["In", "1c", 0.5, 0.5, 0], ["C", "1b", 0, 0, 0.5]], "relaxed_in": "r²SCAN", "starting_structure": "a calculated one from the Alexandria database"}, "values": {"filled_shells": {"Y 4d": {"electrons_per_atom": 2.0, "centre_eV": -2.63, "lower_mark_eV": null, "upper_mark_eV": -0.6}, "Ru 4d": {"electrons_per_atom": 7.1, "centre_eV": -2.58, "lower_mark_eV": -5.2, "upper_mark_eV": -1.1}, "In 5s": {"electrons_per_atom": 1.2, "centre_eV": -6.13, "lower_mark_eV": -7.0, "upper_mark_eV": -3.7}, "In 5p": {"electrons_per_atom": 2.3, "centre_eV": -2.2, "lower_mark_eV": -4.1, "upper_mark_eV": -0.7}, "C 2p": {"electrons_per_atom": 3.2, "centre_eV": -3.69, "lower_mark_eV": -5.6, "upper_mark_eV": -1.4}}, "states_at_the_fermi_level_per_eV_per_atom": 0.54, "mean_states_per_eV_per_atom_in_ranges_from_the_fermi_level": {"−1.5 to 0 eV": 0.46, "−0.3 to 0 eV": 0.49, "0 to 0.3 eV": 0.45, "0 to 1.5 eV": 0.68}, "shares_at_the_fermi_level_percent": {"Y 4d": 40, "Ru 4d": 30, "In 5p": 16, "C 2p": 7, "In 5s": 2, "the rest": 5}, "states_at_the_fermi_level_per_eV_per_atom_of_its_element": {"Y 4d": 0.53, "Ru 4d": 0.81, "In 5s": 0.053, "In 5p": 0.44, "C 2p": 0.19}}, "ground_state": {"method": "r²SCAN", "program": "our DFT code", "energy_above_hull_meV_per_atom": 0, "magnetic_order": "none"}, "notes_on_the_results": {"notes": ["Part of Y 4d lies far down, among the s bands, which pull its lower mark down to −7.2 eV, so that isn't given as a value.", "Within 1.5 eV of the Fermi level the density of states, per eV and atom and averaged over about 0.1 eV, is highest (1.03) at the upper end of that range. Within 1.5 eV of the Fermi level it is lowest (0.23) at −0.60 eV."]}, "run_times": {"this_property": ["Our DFT code, r²SCAN single point with density of states (5 atoms, 441 k-points, 2,873-point k-mesh for the density of states): 12 s on 4 vCPUs (AMD EPYC)."]}}